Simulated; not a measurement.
{"formula": "NaInThCl6", "space_group": "P-31c", "property": "spin–orbit splittings at the band edges", "method": {"name": "r²SCAN with spin–orbit coupling", "program": "dft", "known_error": "In our tests on 11 semiconductors with no atom heavier than tellurium, r²SCAN's split-off energies were typically 5% under the measured ones (in Carrier and Wei, arXiv:cond-mat/0403409), while its gaps are usually too narrow, and its spin splittings have had only one test against measurement (Sakano et al., arXiv:1205.3005)."}, "notes": ["The bands, and so the gap, were made self-consistent with spin–orbit coupling, with no atom moved.", "The crystal has an inversion, which with time reversal keeps every level twofold, so no band's spins are split.", "The remaining notes are on the crystal's structure and ground state.", "The gap of a halide in r²SCAN+rVV10 is typically 25 to 35% too narrow, by our tests."], "structure": {"cell": {"a": 7.145, "c": 12.911}, "sites": [["Na", "2c", "1/3", "2/3", 0.25], ["In", "2b", 0, 0, 0], ["Th", "2d", "2/3", "1/3", 0.25], ["Cl", "12i", 0.0089, 0.3731, 0.6313]], "relaxed_in": "r²SCAN+rVV10", "starting_structure": "a calculated one from the Alexandria database"}, "values": {"r²SCAN_gap_without_the_coupling_eV": 3.45, "r²SCAN_gap_with_the_coupling_eV": 3.36, "valence_top_at": "Γ", "conduction_bottom_at": "Γ", "valence_spin_splitting_meV": 0, "valence_spin_splitting_coefficient_α_eV_Å": 0, "conduction_spin_splitting_meV": 0, "conduction_spin_splitting_coefficient_α_eV_Å": 0}, "ground_state": {"method": "r²SCAN+rVV10", "program": "dft", "energy_above_hull_meV_per_atom": 57, "magnetic_order": "none"}, "notes_on_the_results": {"notes": ["Without the coupling, neither edge is a threefold level that lies clear of the other bands, so no split-off energy is given."]}, "run_times": {"this_property": ["r²SCAN single point, 2 runs (18 atoms): 21 s (32 k-points) and 22 s (75 k-points) on 4 vCPUs (Intel Xeon).", "r²SCAN single point with band energies (18 atoms, 32 k-points, bands at 24 k-points): 14 s on 16 vCPUs (Intel Xeon).", "r²SCAN single point with band energies (18 atoms, 32 k-points, bands at 3 k-points): 8 s on 4 vCPUs (AMD EPYC).", "r²SCAN+SOC single point with band energies (18 atoms, 32 k-points, with a search for the band edges over many further k-points): 13 s on 16 vCPUs (AMD EPYC).", "Together these used 11 vCPU-minutes."]}}